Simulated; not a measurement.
{"formula": "Mn2SiSe4", "space_group": "Pnma", "property": "orbital make-up of the electronic states", "method": {"name": "r²SCAN, with Löwdin's projections of the states", "program": "our DFT code", "known_error": "In our tests on 61 crystals, our DFT code and VASP agreed within 0.05 eV on a centre and 1 point on a share nine times in ten, but another choice of orbitals often changes a share by 10 to 60% of itself, and typically moves a centre by 0.1 eV, or by 0.3 for an early metal's d and 0.7 for a metal's p."}, "notes": ["Our DFT code projects the states on free atoms' orbitals, made orthogonal by Löwdin's method, and our own script averages over energy, so counts and shares are approximate.", "A shell's centre is the mean energy of the middle 80% of its filled states, over all its element's atoms, and its marks are the means around their 10% and 90% points. Its count includes its share of the bonds, so a formally empty shell has one too.", "Energies are from the valence-band top, and states are counted down to −12 eV, or −17 for Si 3p and Se 4p. A shell may have gaps between its marks, so its centre is a mean and needn't be a level. Weight in a distant band can pull a mark far out, and the centre too.", "The shares of the highest filled and the lowest empty state are means over any states that are degenerate with them. Those within 0.3 eV can differ, since a flatter band nearby can outweigh that state.", "The rest of the states lies in shells that aren't named, such as most elements' outer s, or in no orbital, as between the atoms. Most metals' empty p shells aren't projected on, so their neighbours' counts and shares take in part of that weight.", "These states are calculated without spin–orbit coupling, which would split Se 4p.", "The remaining notes are on the crystal's structure and ground state.", "r²SCAN can choose the wrong magnetic order, or give one to a crystal that really has none."], "caution": "The crystal's structure or ground state is in some doubt; see the notes after the results.", "structure": {"cell": {"a": 13.281, "b": 7.755, "c": 6.238}, "sites": [["Mn", "4a", 0, 0, 0], ["Mn", "4c", 0.2313, 0.25, 0.4926], ["Si", "4c", 0.4114, 0.25, 0.9058], ["Se", "4c", 0.0696, 0.25, 0.7421], ["Se", "4c", 0.4077, 0.25, 0.2673], ["Se", "8d", 0.1679, 0.5191, 0.2493]], "relaxed_in": "r²SCAN", "starting_structure": "a calculated one from the Materials Project"}, "values": {"filled_shells": {"Mn 3d": {"electrons_per_atom": 5.3, "centre_eV": -3.28, "lower_mark_eV": -4.5, "upper_mark_eV": -1.4}, "Si 3p": {"electrons_per_atom": 2.3, "centre_eV": null, "lower_mark_eV": null, "upper_mark_eV": -3.0}, "Se 4p": {"electrons_per_atom": 4.8, "centre_eV": -3.32, "lower_mark_eV": -5.9, "upper_mark_eV": -1.1}}, "shares_within_0.3_eV_of_the_valence_band_top_percent": {"Se 4p": 73, "Mn 3d": 24, "Si 3p": 1, "the rest": 2}, "shares_within_0.3_eV_of_the_conduction_band_bottom_percent": {"Mn 3d": 51, "Se 4p": 16, "Si 3p": 4, "the rest": 29}, "shares_of_the_highest_filled_state_percent": {"Se 4p": 76, "Mn 3d": 23, "the rest": 1}, "shares_of_the_lowest_empty_state_percent": {"Mn 3d": 43, "Se 4p": 16, "Si 3p": 4, "the rest": 38}}, "ground_state": {"method": "r²SCAN", "program": "our DFT code", "energy_above_hull_meV_per_atom": 7, "magnetic_order": "antiferromagnetic"}, "notes_on_the_results": {"notes": ["Part of Si 3p lies far down, among the s bands, which pull its lower mark down to −13.6 eV, and can pull its centre too, which comes out at −6.99 eV, so neither is given as a value.", "The remaining notes are on the crystal's structure and ground state.", "Without a U, the gap in r²SCAN of a compound with moments on an open d shell can be several times too narrow."]}, "run_times": {"this_property": ["Our DFT code, r²SCAN single point with density of states (28 atoms, 48 k-points, 315-point k-mesh for the density of states, spin-polarised): 4.6 min on 16 vCPUs (AMD EPYC)."]}}